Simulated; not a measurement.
{"formula": "Ti4MoCo3", "space_group": "P4/mmm", "property": "optical response and colour of a metal", "method": {"name": "r²SCAN", "program": "dft", "known_error": "In our tests on 21 metals, its reflectance near 633 nm missed the measured one by 4 percentage points in the median, but by 19 to 28 in copper, TiN and AuAl₂, and in an earlier test by 38 in VN."}, "notes": ["The spectrum is that of independent particles, without local fields or spin–orbit coupling. The free electrons' damping isn't calculated, but taken as 0.1 eV. The transitions between bands are smeared by 0.1 eV, and their lifetimes, which would smooth peaks and dips, are left out.", "A reflectance is a flat surface's at normal incidence, and the colour is that of its mirror reflection in daylight. They and ε are means over polarisations. The film is free-standing and has that mean ε, and the sunlight is AM1.5G. The sphere is far smaller than the wavelength, and a value for a range is a mean over photon energy. The dip is the lowest clear local minimum from 390 to 750 nm, and its place is only rough.", "These are the figures of the magnetic order that is given, and can change much with that order. The plasma energy and colour can be far off if the moments are false.", "The lowest plasmon is taken as the first energy at which ε₁ rises through zero with an ε₂ under 2, or under 5 if that zero is sharp. The strongest peak of energy loss can lie far higher. Over 8 eV ε₁ often grazes zero, so the plasmon can be many eV wide, and another zero could have counted. Its energy hasn't been tested against measurement.", "The remaining notes are on the crystal's structure and ground state.", "r²SCAN puts the magnetic metals Cr, Fe and Co too low in energy beside many of their compounds, so one that has been made can seem unstable, most of all where that element is among its competing phases.", "r²SCAN can give a metal moments that are too large, or that the real one lacks, and can choose the wrong order."], "caution": "The crystal's structure or ground state is in some doubt; see the notes after the results.", "values": {"unscreened_plasma_energy_of_free_electrons_eV": 4.17, "least_unscreened_plasma_energy_over_polarisations_eV": 3.38, "polarisation_of_plasmon_and_onset": "across c", "lowest_plasmon_eV": 15.08, "interband_onset_eV": null, "reflectance_percent": {"450 nm": 55, "550 nm": 53, "633 nm": 53, "650 nm": 53}, "permittivity_at_633_nm": {"ε1": 6.6, "ε2": 24}, "dip_in_reflectance": {"wavelength_nm": 600, "reflectance_percent": 52}, "interband_ε2": {"0.5 eV": 61, "0.75 eV": 42, "1 eV": 27, "1.25 eV": 26, "1.5 eV": 27, "2 eV": 23, "3 eV": 24, "5 eV": 11}, "colour_CIELAB": {"L*": 78, "a*": 0, "b*": -2, "C*": 2}, "sunlight_absorbed_by_an_opaque_piece_percent": 42, "daylight_through_a_10_nm_film_percent": 17, "width_of_hyperbolic_range_eV": 0.0, "absorption_of_a_small_sphere_in_water_um2_per_um3": {"400 to 700 nm": 9.5, "700 to 1350 nm": 4.8}, "mean_interband_ε2_from_800_to_2500_nm": 34}, "structure": {"cell": {"a": 3.033, "c": 12.147}, "sites": [["Ti", "2g", 0, 0, 0.1316], ["Ti", "2g", 0, 0, 0.3777], ["Mo", "1c", 0.5, 0.5, 0], ["Co", "1d", 0.5, 0.5, 0.5], ["Co", "2h", 0.5, 0.5, 0.2586]], "relaxed_in": "r²SCAN", "starting_structure": "a calculated one from the Alexandria database"}, "ground_state": {"method": "r²SCAN", "program": "dft", "energy_above_hull_meV_per_atom": 30, "magnetic_order": "ferromagnetic", "kind_of_order_is_decided_in_this_method": false}, "notes_on_the_results": {"notes": ["The free electrons' plasma energy is 4.17 eV (4.5 across c and 3.4 along c). The plasmon is given for light polarised across c, where the crystal conducts best. That polarisation's ε₁ first rises through zero at 1.10 eV, but with an ε₂ of 27 that is too damped to count as a plasmon. The lowest zero that is sharp, or has little loss, is the plasmon at 15.08 eV.", "For light polarised across c, the ε₂ of the transitions between bands is already over 1 at 0.3 eV, the lowest energy that is looked at, so no onset is given. A clear window, in which it stays under 1 just above the plasmon, is looked for only where the plasmon lies under 5 eV.", "The absorption of a small sphere of it in water has no strong, clear peak between 0.5 and 5 eV, but rises to 46 μm² per μm³ by 5 eV. The sphere's plasmon needs ε₁ near −3.5 and a small ε₂.", "From 3.10 eV to 3.25 eV, ε₁ is negative for one polarisation and positive for another, and that is the widest of several such stretches. But to count as hyperbolic it has to be larger in size than ε₂ in both, and no such range is 0.05 eV wide. Within that stretch it comes nearest at 3.18 eV, where ε is −1.5 + 23i across c and 1.7 + 26i along c.", "The remaining notes are on the crystal's structure and ground state.", "The magnetic order is undecided, since the lowest states are too close to rank with confidence."]}, "run_times": {"this_property": ["r²SCAN single point with independent-particle optics (8 atoms, 784 k-points, 76 empty bands, k·p interpolation between the k-points, spin-polarised): 36 min on 4 vCPUs (AMD EPYC)."]}}